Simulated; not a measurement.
{"formula": "RbKSe5", "space_group": "Cm", "property": "effective masses", "method": {"name": "r²SCAN+rVV10 without spin–orbit coupling or phonons, as the bare bands' conductivity masses, averaged over each edge's carriers at 300 K", "program": "The DFT code and BoltzTraP2 26.3.1", "known_error": "In our tests against HSE06 with spin–orbit coupling, r²SCAN's mean masses were 8% off for the electrons of 12 semiconductors and 13% off for the holes of nine, which were mostly too light."}, "notes": ["A carrier's mass is the harmonic mean over directions.", "The distance to the next band is the least at one k-point, among the states within 0.1 eV of the edge.", "Coordinates of k are in the reciprocal axes of the conventional cell."], "caution": "The crystal's structure or ground state is in some doubt; see the notes after the results.", "structure": {"cell": {"a": 10.701, "b": 8.333, "c": 5.137, "beta": 116.42}, "sites": [["Rb", "2a", 0, 0, 0], ["K", "2a", 0.3664, 0, 0.7172], ["Se", "2a", 0.6827, 0, 0.3593], ["Se", "4b", 0.0998, 0.2705, 0.6136], ["Se", "4b", 0.2673, 0.2672, 0.1071]], "relaxed_in": "r²SCAN+rVV10", "starting_structure": "a calculated one from the Open Quantum Materials Database"}, "values": {"electron_mass_mₑ": 0.54, "electron_masses_by_direction_mₑ": {"at 17° from the normal to the bc plane": 0.22, "along b": 1.7, "at 17° from c": 2.4}, "electron_density_of_states_mass_mₑ": 1.5, "effective_density_of_conduction_states_at_300_K_per_cm3": 4.4e+19, "conduction_bottom_at": "near k = (1, 0.36, −0.5)", "distance_to_the_next_conduction_band_eV": 0.54, "hole_mass_mₑ": 0.49, "hole_masses_by_direction_mₑ": {"along b": 0.29, "at 12° from c": 0.5, "at 12° from the normal to the bc plane": 1.6}, "hole_density_of_states_mass_mₑ": 0.59, "effective_density_of_valence_states_at_300_K_per_cm3": 1.1e+19, "valence_top_at": "Γ", "distance_to_the_next_valence_band_eV": 0.86}, "ground_state": {"method": "r²SCAN+rVV10", "program": "dft", "energy_above_hull_meV_per_atom": 5, "magnetic_order": "none"}, "notes_on_the_results": {"notes": ["The remaining notes are on the crystal's structure and ground state.", "At its size, the gap in r²SCAN+rVV10 is typically 20 to 40% too narrow, by our tests, and can be under half the real one."]}, "run_times": {"this_property": ["r²SCAN+rVV10 single point with band energies, 2 runs (7 atoms, 45 k-points): 10 s (bands at 1 k-point) and 40 s (bands at 78 k-points) on 4 vCPUs (Intel Xeon).", "r²SCAN+rVV10 single point with band energies, 4 runs (7 atoms, 45 k-points): from 11 s (bands at 320 k-points) to 18 s (bands at 263 k-points) on 16 vCPUs, summing to 60 s.", "BoltzTraP2, band interpolation and Boltzmann transport (7 atoms, 3 bands, 586 irreducible k-points): 8 s on 4 vCPUs (AMD EPYC).", "Together these used 20 vCPU-minutes."]}}